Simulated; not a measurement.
{"formula": "Ni9S8", "space_group": "Fm-3m", "property": "magnetic moments under pressure", "method": {"name": "r²SCAN, from cells of slightly less and more volume with the shape and atoms relaxed, at 0 K", "program": "dft", "known_error": "In our tests of r²SCAN on three strongly magnetic metals, the net moment's fall with pressure was within 12% of the measured one in two of them, but three times too small in YFe₂, and in 29 crystals whose d ln m/d ln V was 1 or more, another meta-GGA found no magnetic order in half, and typically differed by a factor of two in the rest."}, "notes": ["The remaining notes are on the crystal's structure and ground state.", "r²SCAN can give a metal moments that are too large, or that the real one lacks, and can choose the wrong order."], "caution": "The crystal's structure or ground state is in some doubt; see the notes after the results.", "structure": {"cell": {"a": 10.006}, "sites": [["Ni", "4a", 0, 0, 0], ["Ni", "32f", 0.3731, 0.3731, 0.3731], ["S", "8c", 0.25, 0.25, 0.25], ["S", "24e", 0.2428, 0, 0]], "relaxed_in": "r²SCAN", "starting_structure": "a guess, made by putting other elements into another crystal's structure, and relaxing or resizing it with learned potentials"}, "values": {"log_moment_slope_with_log_volume": 0.15, "hydrostatic_bulk_modulus_GPa": 103}, "ground_state": {"method": "r²SCAN", "program": "dft", "energy_above_hull_meV_per_atom": 26, "magnetic_order": "ferromagnetic"}, "notes_on_the_results": {"notes": ["With 2% less and more volume (steps of 0.02 in ln V), and the shape and atoms relaxed, in the same magnetic order, the pressure changes by +2.17 and −1.95 GPa, which is a bulk modulus of 103 GPa.", "The integral of the spin density's size, which is 0.30 μB per atom, changes by −0.29% when squeezed and by +0.31% when stretched, so d ln m/d ln V is 0.15. The net moment changes by −0.020 and +0.021 μB per formula unit.", "The remaining notes are on the crystal's structure and ground state.", "Another structure of this formula, one from the Materials Project in space group C222, lies 9 meV per atom below the crystal."]}, "run_times": {"this_property": ["r²SCAN relaxation in a fixed cell, 3 runs (17 atoms, 7×7×7 k-mesh, spin-polarised, 3 steps): 31 to 36 s each on 16 vCPUs (Intel Xeon), summing to 99 s."]}}